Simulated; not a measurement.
{"formula": "Sr2Ca8Zn", "space_group": "C2/m", "property": "Bader charges", "method": {"name": "r²SCAN, with Bader's analysis of the density", "program": "our DFT code", "known_error": "In our tests on over 100 crystals, our DFT code's and VASP's mean charges of an element differed by 0.01 e in the median, and by about 0.3 e at most, in perchlorates, where our DFT code's match a calculation with all the electrons."}, "notes": ["Sites are numbered by element in the order of the structure's list, and are given only where an element's atoms differ by 0.05 e or more.", "A Bader charge is not an oxidation state: in a salt it's usually smaller, and in an alloy it also counts how the atoms share the space.", "Our own script averages the atoms' charges, and gives any maximum of the density on a bond between two like atoms of a non-metal or metalloid to those atoms."], "caution": "Some of these results are doubtful; see the notes after them.", "values": {"mean_charges_e": null}, "structure": {"cell": {"a": 20.039, "b": 6.07, "c": 7.702, "beta": 97.29}, "sites": [["Sr", "4i", 0.2863, 0, 0.3476], ["Ca", "4i", 0.0826, 0, 0.381], ["Ca", "4i", 0.1372, 0, 0.8847], ["Ca", "4i", 0.3342, 0, 0.8475], ["Ca", "4i", 0.4784, 0, 0.2337], ["Zn", "2a", 0, 0, 0]], "relaxed_in": "r²SCAN", "starting_structure": "a calculated one from the Alexandria database"}, "ground_state": {"method": "r²SCAN", "program": "our DFT code", "energy_above_hull_meV_per_atom": 66, "magnetic_order": "ferromagnetic", "kind_of_order_is_decided_in_this_method": false}, "notes_on_the_results": {"notes": ["A run for this analysis departs from the ground state's: a moment differs by 0.97 μB. So one of the two isn't converged, or they are in different states. For that reason its figures, which follow, don't count as the crystal's values.", "Bader charges, in e, as each element's mean: Sr +0.89, Ca +0.16 and Zn −3.08.", "Where an element's atoms differ, their charges by site are: Ca1 +0.66, Ca2 +0.39, Ca3 −1.18 and Ca4 +0.78.", "The atoms' regions have mean volumes, in Å³, of: Sr 32.5, Ca 41.1 and Zn 70.6.", "The remaining notes are on the crystal's structure and ground state.", "The magnetic order is undecided, since the lowest states are too close to rank with confidence. DFT often gives a metal weak moments that the real one lacks, so this one's may not be real."]}, "run_times": {"this_property": ["Our DFT code, r²SCAN single point with Bader charges, 2 runs (11 atoms, 200 k-points, spin-polarised): 2.9 to 4.4 min each on 16 vCPUs (AMD EPYC)."]}}